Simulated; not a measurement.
{"formula": "BiCoRuO6", "space_group": "P312", "property": "relaxed structure and formation energy", "method": {"name": "r²SCAN+U (U = 2.3 eV on Co)", "program": "dft", "known_error": "On oxides and halides with a U in our tests, it missed measured formation enthalpies by 0.03 eV per atom and volumes by 1% on average. Its competing phases and elements may have used any of our builds. Put on one zero, their energies agreed within 0.13 meV per atom in nine of ten, but about one magnetic run in fifty ended in another state."}, "notes": ["A learned potential took the relaxation's first steps, and DFT finished it. No distortion of lower symmetry was looked for, except any that an order of spins or orbitals brings, so the crystal may be unstable against one.", "The values with spin–orbit coupling rest on a further run, with no atom moved and the spins started along c. All the others leave it out. In our tests on four compounds of Pb, formation energies lay 0.12 eV per atom below measured enthalpies on average without the coupling, and 0.03 below with it.", "The hull is built from a list of measured and predicted phases of these elements, in the same method. Most of those were relaxed by a learned potential and then loosely by DFT, which in a few left the potential's cell as it was.", "The energies of the metals with a U, and of O₂, F₂ and Cl₂, each have a shift that is fitted to measured formation enthalpies.", "The states at the Fermi level are averaged over about 0.1 eV.", "Our list of phases has no other structure of this formula, so none was compared.", "The magnetic orders were compared without spin–orbit coupling, which is strong on Ru, and can change which is lowest.", "r²SCAN+U can choose the wrong magnetic order, or give one to a crystal that really has none."], "caution": "Some of these results are doubtful; see the notes after them.", "structure": {"cell": {"a": 5.029, "c": 4.772}, "sites": [["Bi", "1a", 0, 0, 0], ["Co", "1d", "1/3", "2/3", 0.5], ["Ru", "1f", "2/3", "1/3", 0.5], ["O", "6l", 0.0054, 0.3737, 0.2796]], "relaxed_in": "r²SCAN+U (U = 2.3 eV on Co)", "before_relaxation": {"source": "a calculated one from the Alexandria database", "space_group": "P312", "cell": {"a": 5.098, "c": 4.861}, "sites": [["Bi", "1a", 0, 0, 0], ["Co", "1d", "1/3", "2/3", 0.5], ["Ru", "1f", "2/3", "1/3", 0.5], ["O", "6l", 0.0063, 0.3773, 0.282]]}}, "values": {"formation_energy_eV_per_atom": -1.191, "energy_above_hull_meV_per_atom": 9, "band_gap_eV": 0.0, "states_at_fermi_level_per_eV_per_atom": 0.22, "unenhanced_sommerfeld_coefficient_mJ_per_K2_per_mol_of_atoms": 0.52, "density_g_per_cm3": 7.39, "volume_Å3_per_atom": 11.62, "magnetic_order": "ferromagnetic", "kind_of_order_is_decided_in_this_method": true, "net_moment_μB_per_formula_unit": 2.08, "formation_energy_with_spin_orbit_eV_per_atom": -1.136, "band_gap_with_spin_orbit_eV": 0.0, "dimensions_of_bonding": 3, "is_polar": false, "nearest_neighbours_Å": {"Co–O": 1.89, "Ru–O": 1.92, "Bi–O": 2.29}, "neighbours": {"Bi": "6 O at 2.29 Å [BiO₆ octahedron]", "Co": "6 O at 1.89 Å [CoO₆ octahedron, angles 82 to 95°]", "Ru": "6 O at 1.92 Å [RuO₆ octahedron, angles 80 to 95°]", "O": "1 Co at 1.89 Å, 1 Ru at 1.92 Å (Co–O–Ru 99°) and 1 Bi at 2.29 Å"}, "shortest_distances_of_other_pairs_Å": {"Co–Ru": 2.9, "Bi–Co": 3.76, "Bi–Ru": 3.76}, "lowest_mixture_of_other_formulas": [{"formula": "BiRuO4", "space_group": "P2_1/c", "share_of_atoms": 0.667, "formation_energy_eV_per_atom": -1.292, "structure_is_from": "Alexandria"}, {"formula": "Co3O4", "space_group": "Fd-3m", "share_of_atoms": 0.259, "formation_energy_eV_per_atom": -1.309, "structure_is_from": "the Materials Project"}, {"formula": "O2", "share_of_atoms": 0.074}], "energy_above_that_mixture_meV_per_atom": 9}, "notes_on_the_results": {"notes": ["Through its 6 O, Bi shares corners with 6 Co and 6 Ru. Through its 6 O, Co shares edges with 3 Ru, and corners with 6 Bi. Through its 6 O, Ru shares edges with 3 Co, and corners with 6 Bi.", "The formation energy is relative to rhombohedral Bi, Co's fitted energy, hcp Ru and O₂'s fitted energy.", "The relaxed crystal is itself among the listed phases, one from Alexandria.", "Occupations of the d shells' natural orbitals, out of 1 for each spin, with U = 2.3 eV on Co: Co, majority 0.99, 0.98 × 2, 0.35 × 2 and minority 0.99, 0.96 × 2, 0.34 × 2.", "Its electrons could fill whole bands, but these overlap the next by at least 0.78 eV.", "The crystal comes out as a metal with its U, which suits insulators: a U favours moments, and an order of charges or orbitals that would open a gap can be missed."]}, "run_times": {"relaxation_and_ground_state": ["The learned potential PET-OMat, first guess at the structure, which DFT may not use (9 atoms): 7 s on 4 vCPUs (AMD EPYC).", "r²SCAN+U single point, 27 runs (9 atoms): from 8 s (7×7×7 k-mesh, light settings) to 28 s (6×6×6 k-mesh, spin-polarised, light settings) on 4 vCPUs (AMD EPYC), summing to 8.3 min.", "r²SCAN+U single point, 16 runs (spin-polarised): from 10 s (18 atoms, 196 k-points, light settings) to 2.0 min (36 atoms, 224 k-points) on 16 vCPUs, summing to 9.4 min.", "r²SCAN+U search for the lowest filling of the orbitals, 2 runs (9 atoms, 3×3×3 k-mesh, spin-polarised, light settings): 74 s to 2.4 min each on 4 vCPUs (AMD EPYC).", "r²SCAN+U relaxation, 8 runs (spin-polarised): from 19 s (9 atoms, 8×8×8 k-mesh, 6 steps) to 6.8 min (36 atoms, 96 k-points, 12 steps) on 16 vCPUs, summing to 19 min.", "r²SCAN+U single point with band energies (9 atoms, 1,100 k-points, bands at 266 k-points, spin-polarised): 18 s on 16 vCPUs (AMD EPYC).", "r²SCAN+U single point with density of states (9 atoms, 6×6×6 k-mesh, 12×12×12 k-mesh for the density of states, spin-polarised): 11 s on 16 vCPUs (AMD EPYC).", "r²SCAN+U+SOC single point with density of states (9 atoms, 6×6×6 k-mesh, 12×12×12 k-mesh for the density of states): 71 s on 16 vCPUs (AMD EPYC).", "Together these used 8.8 vCPU-hours."]}}